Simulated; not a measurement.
{"formula": "Cu6SnWSe8", "space_group": "F-43m", "property": "point defect", "of": {"defect": "Cu on Sn's site"}, "method": {"name": "HSE06 supercell at one k-point, with the atoms held where r²SCAN left them after a search in PBEsol, and corrected for its size", "program": "VASP 6.6.1, with our DFT code for the band gap and the permittivities, and pydefect 0.10.1 for the correction"}, "notes": ["Charges from +1 to −3 were calculated, in a supercell of 64 atoms whose images lie 11.3 Å apart. There, at one mean-value k-point, away from Γ, VASP relaxed 16 defect structures with PBEsol, and then, with r²SCAN, the best at each charge that the defect held. A relaxation stops, often at its first step in the second functional, once it is predicted to gain under 4 meV more in the first or 8 meV in the second, and that gain is counted. One that runs out of steps may have up to 50 meV left. The size correction (after Kumagai and Oba) uses a static permittivity of 9.5, from our DFT code's perturbation theory with r²SCAN. That functional gives this crystal a direct gap of only 0.38 eV, so the permittivity is a rough one, from a coarse k-mesh that avoids the points of high symmetry.", "Where Cu has a partly filled d or f shell, its levels are less sure, since its structures and spins come from semilocal functionals, and a hybrid too can misplace such a shell.", "Each charge's spin was chosen at a k-point that splits degenerate levels, and in PBEsol unless another came close there, so a higher one may be the true one. Only the nearest neighbours are listed, so longer bonds may be left out.", "The remaining notes are on the crystal's structure and ground state.", "r²SCAN puts Cu's and Ag's filled d levels too high, so such a compound's gap is typically 0.6 to 1.1 eV too narrow, and can close."], "caution": "Some of these results are doubtful; see the notes after them.", "structure": {"cell": {"a": 11.293}, "sites": [["Cu", "24f", 0.2468, 0, 0], ["Sn", "4c", 0.25, 0.25, 0.25], ["W", "4a", 0, 0, 0], ["Se", "16e", 0.3816, 0.3816, 0.3816], ["Se", "16e", 0.8775, 0.8775, 0.8775]], "relaxed_in": "r²SCAN", "starting_structure": "a calculated one from the Open Quantum Materials Database"}, "values": {"host_band_gap_eV": 1.05, "stable_charges": [0, -1], "further_charges_may_be_stable": true, "transition_levels": [{"charges": "0/-1", "above_valence_band_eV": null, "below_conduction_band_eV": null}]}, "ground_state": {"method": "r²SCAN", "program": "our DFT code", "energy_above_hull_meV_per_atom": 0, "magnetic_order": "none"}, "notes_on_the_results": {"notes": ["VASP then ran HSE06 on four of the defect's structures and on the perfect cell, with the atoms held. Those are the states that were stable in r²SCAN or might become so, with any other spin that lay lowest in PBEsol but that neither of the two could hold, and the hybrid hasn't tested any other charge. The valence-band top is the perfect cell's highest level, moved by r²SCAN's step from its k-point to the true top, and the gap of 1.1 eV is HSE06's by our DFT code. These values leave out spin–orbit coupling, which narrows the ground state's gap by 0.03 eV.", "A carrier is widely spread in the hybrid. In so small a cell its exchange with itself and the size correction then make its level too deep, so that isn't settled. In our tests such acceptors came out 0.15 to 0.35 eV deeper than measured.", "A charge of +1 isn't counted, since its last carriers are probably the band's own, which only so small a cell holds near the defect.", "As the Fermi level rises through the gap, the defect's charge seems to go from +1 to 0, then −1. (+1/0) isn't settled, and came out 0.01 eV above the valence-band top and 1.04 eV below the conduction-band bottom. (0/−1) isn't settled, and came out 0.41 eV above the valence-band top and 0.65 eV below the conduction-band bottom.", "Counting from the valence-band top, the study from r²SCAN's energies, in the same gap, has (0/−1) not settled.", "At a charge of −1, with two unpaired electrons and 56% of the atoms' spin on one Cu and three Se, it has 4 Se at 2.42 Å, where Sn had 4 Se at 2.57 Å. At a charge of 0, with one unpaired electron and 53% of the atoms' spin on one Cu and two Se, it has 4 Se at 2.38 to 2.42 Å, where Sn had 4 Se at 2.57 Å. At a charge of +1, with two unpaired electrons and 50% of the atoms' spin on one Cu and three Se, it has 4 Se at 2.40 Å, where Sn had 4 Se at 2.57 Å.", "At a charge of +1 and 0 a carrier has a wide orbital, which in so small a cell gains up to 0.09 eV too much by exchange with itself, so it may be bound that much less.", "The remaining notes are on the crystal's structure and ground state.", "The ground state's band edges weren't searched for again with spin–orbit coupling, so its gap with that may be too wide."], "on_the_method": {"known_error": "This sort of defect wasn't checked systematically, but donors' levels deeper than 0.1 eV were 0.3 eV from measured ones on average, and anion vacancies' 0.5 eV."}}, "run_times": {"this_property": ["Our DFT code, r²SCAN single point (16 atoms, 3×3×3 k-mesh): 7 s on 4 vCPUs (AMD EPYC).", "Our DFT code, HSE06 single point (16 atoms, 4×4×4 k-mesh): 77 s on 16 vCPUs (AMD EPYC).", "Our DFT code, r²SCAN single point with band energies (16 atoms, 4×4×4 k-mesh, bands at 4 k-points): 15 s on 4 vCPUs (AMD EPYC).", "Our DFT code, r²SCAN DFPT permittivity and Born charges with their ground state (16 atoms, 3×3×3 k-mesh): 2.1 min on 16 vCPUs (AMD EPYC).", "Our DFT code, r²SCAN DFPT Γ-point phonons with their ground state (16 atoms, 3×3×3 k-mesh): 19 min on 16 vCPUs (AMD EPYC).", "pydefect, finite-size charge corrections, 21 runs: 2 to 3 s each on 4 vCPUs (AMD EPYC), summing to 59 s.", "Its runs, timed or not, include those on the perfect crystal, and the semilocal search for the defect's structures."]}}